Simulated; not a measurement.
{"formula": "Na4Co3PaO8", "space_group": "C2/m", "property": "magnetic ground state among collinear orders", "method": {"name": "r²SCAN+U (U = 2.3 eV on Co)", "program": "dft", "known_error": "On oxides and halides with a U in our tests, it told rightly whether a magnet has a net moment or is an antiferromagnet in 158 of 184, missed measured ordered moments by 0.3 μB on average, and gave an order to 10 of 11 that really have none."}, "notes": ["The moments are spins alone, and a site's is that within a sphere whose radius is about 0.4 of its atom's shortest bond.", "A label such as Co2 counts that element's sites, in the structure's order.", "The values with spin–orbit coupling rest on a further run, with no atom moved and the spins started along c. All the others leave it out.", "Few compounds of Pa have been made, so a missing competing phase is likelier than usual.", "In our tests on oxides, the gap in r²SCAN with a U missed measured ones by 0.5 eV on average, and was about as often too wide as too narrow.", "With a U, an order of the d orbitals can distort a crystal far more than it really does."], "caution": "Some of these results are doubtful; see the notes after them.", "values": {"magnetic_order": "ferrimagnetic", "kind_of_order_is_decided_in_this_method": false, "net_moment_μB_per_formula_unit": 2.0, "magnetisation_T": 0.13, "site_moments_μB": {"Co2": 2.6, "Co1": -2.91, "O1": -0.14, "O2": 0.07, "O3": -0.04}, "with_spin_orbit": {"sizes_of_spin_moments_μB": {"Co": {"from": 2.6, "to": 2.91}}, "net_spin_moment_μB_per_formula_unit": 2.0}, "without_it_on_the_same_k_points": {"sizes_of_spin_moments_μB": {"Co": {"from": 2.6, "to": 2.91}}, "net_spin_moment_μB_per_formula_unit": 2.0}, "list_of_orders_from_another_structure_or_filling": [{"order": "spins opposed in none of the Co–Co pairs at 3.13 Å and all at 5.75 Å", "energy_meV_per_magnetic_atom": 0.0}, {"order": "parallel spins", "energy_meV_per_magnetic_atom": 0}, {"order": "the ground state's order (spins opposed in 2/3 of the Co–Co pairs at 3.13 Å and 2/3 at 5.75 Å)", "energy_meV_per_magnetic_atom": 5.7}, {"order": "spins opposed in 2/3 of the Co–Co pairs at 3.13 Å and 1/3 at 5.75 Å", "energy_meV_per_magnetic_atom": 5.9}]}, "structure": {"cell": {"a": 10.809, "b": 6.322, "c": 6.545, "beta": 123.57}, "sites": [["Na", "2a", 0, 0, 0], ["Na", "2b", 0, 0.5, 0], ["Na", "4e", 0.25, 0.25, 0], ["Co", "2c", 0, 0, 0.5], ["Co", "4f", 0.25, 0.25, 0.5], ["Pa", "2d", 0, 0.5, 0.5], ["O", "4i", 0.2105, 0, 0.6786], ["O", "4i", 0.259, 0, 0.2844], ["O", "8j", 0.0081, 0.2513, 0.2771]], "relaxed_in": "r²SCAN+U (U = 2.3 eV on Co)", "starting_structure": "a calculated one from the Alexandria database"}, "ground_state": {"method": "r²SCAN+U", "program": "dft", "energy_above_hull_meV_per_atom": 54}, "notes_on_the_results": {"notes": ["By their coarse meshes of k-points, the list's energies can be several meV off.", "The runs in the list of orders had another structure, spin state or filling of the orbitals than the ground state, so their energies don't measure the coupling of its spins.", "The crystal's relaxation began in space group R-3m with 16 atoms in the primitive cell, and didn't keep that symmetry.", "Spins are opposed in all of the Co1–Co2 pairs at 3.13 Å and in none of the Co2–Co2 pairs at 3.16 Å.", "This is the lowest state found from ten collinear starts. The list's distances and energies, per Co, are from rougher runs with fewer k-points, on the structure to which parallel spins first relaxed. With the two compared states relaxed and with the full k-points, this state lies 19.2 meV per Co below parallel spins. The order that is lowest in the list ends 62 meV per Co above this one. The list leaves out further states, from +27 up. In the list, the states at 0.0, 0 and +5.7 are metals.", "This order ends lower than in the list, after a relaxation that strains the crystal by up to 1.0% and shifts atoms by up to 0.17 Å.", "Parallel spins gain 43 meV per Co when they are relaxed from the opposed order's symmetrised structure, with the net moment held at 10 μB in the primitive cell, instead of the 8.0 that they had reached freely. That shifts atoms by up to 0.17 Å, and the gain includes any tilts or other moves that come with it. The comparison of the orders is with that state.", "The electrons with a U may settle in several states, and this is the lowest that a search found in this cell. The orbitals with a U have less symmetry than the starting structure, and the atoms were free to follow. A run that starts from free atoms' orbitals, with high parallel spins, ends instead in another insulating state. That lies 15 meV per atom above the lowest state that a search of the orbitals finds, with both on a starting guess that a learned potential had relaxed and DFT hadn't."]}}